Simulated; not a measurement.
{"formula": "Sr5Nb4O15", "space_group": "P-3m1", "property": "relaxed structure and formation energy", "method": {"name": "r²SCAN", "program": "dft", "known_error": "On oxides and halides in our tests, it missed measured formation enthalpies by 0.07 eV per atom and volumes by 1% on average. Its competing phases and elements may have used any of our builds. Put on one zero, their energies agreed within 0.13 meV per atom in nine of ten, but about one magnetic run in fifty ended in another state."}, "notes": ["A learned potential took the relaxation's first steps, and DFT finished it. No distortion of lower symmetry was looked for, except any that an order of spins or orbitals brings, so the crystal may be unstable against one.", "The hull is built from a list of measured and predicted phases of these elements, in the same method. Most of those were relaxed by a learned potential and then loosely by DFT, which in a few left the potential's cell as it was.", "In our tests the cohesive energies of 22 transition metals missed by 0.4 eV per atom on average, and a compound carries its elements' errors in proportion.", "A label such as Sr1 counts that element's sites, in the structure's order.", "The formation energy is relative to fcc Sr (ferromagnetic in r²SCAN, unlike the real metal; the moments lower that metal by about 8 meV per Sr atom), bcc Nb and O₂ molecules.", "In a wide-gap oxide of Ti, V, Nb, Ta, Mo or W, the gap in r²SCAN is typically 0 to 15% below the measured edge of absorption, by our tests."], "values": {"formation_energy_eV_per_atom": -3.201, "energy_above_hull_meV_per_atom": 15, "cohesive_energy_eV_per_atom": 6.42, "band_gap_eV": 3.14, "gap_is_direct": false, "least_direct_gap_eV": 3.2, "density_g_per_cm3": 5.45, "volume_Å3_per_atom": 13.33, "magnetic_order": "none", "dimensions_of_bonding": 3, "is_polar": false, "nearest_neighbours_Å": {"Nb–O": 1.85, "Sr–O": 2.54}, "neighbours": {"Sr1 and Sr2": "12 O at 2.57 to 3.00 Å [SrO₁₂ cuboctahedron]", "Sr3": "12 O (3 at 2.54, 6 at 2.88 and 3 at 3.25 Å) [SrO₁₂ anticuboctahedron]", "Nb1": "6 O (3 at 1.85 and 3 at 2.19 Å) [NbO₆ octahedron, uneven bonds, angles 80 to 102°]", "Nb2": "6 O (3 at 1.93 and 3 at 2.04 Å) [NbO₆ octahedron, angles 88 to 95°]", "O1": "2 Nb at 2.04 Å (180° apart) and 4 Sr (2 at 2.83 and 2 at 3.00 Å)", "O2": "2 Nb at 1.93 and 2.19 Å (170° apart) and 4 Sr (1 at 2.76, 2 at 2.85 and 1 at 3.25 Å)", "O3": "1 Nb at 1.85 Å and 4 Sr (1 at 2.54, 1 at 2.57 and 2 at 2.88 Å)"}, "shortest_distances_of_other_pairs_Å": {"Sr–Nb": 3.48, "Sr–Sr": 3.58}, "lowest_mixture_of_other_formulas": [{"formula": "Sr2Nb2O7", "space_group": "Cmc2_1", "share_of_atoms": 0.688, "formation_energy_eV_per_atom": -3.201, "structure_is_from": "the Materials Project"}, {"formula": "Sr4Nb2O9", "space_group": "P6_3/m", "share_of_atoms": 0.312, "formation_energy_eV_per_atom": -3.182, "structure_is_from": "the Materials Project"}], "energy_above_that_mixture_meV_per_atom": -5}, "measured": ["Measured on Sr5Nb4O15 (P-3c1): band gap 4.04 eV (powder, diffuse reflectance onset).", "Measured on Sr5Nb4O15 (phase not stated): density 5.49 g/cm³ (from XRD lattice parameters).", "Measured on Sr5Nb4O15 (P-3c1): optical gap 4.04 eV (at an unstated temperature, from the onset of diffuse reflectance, on a powder).", "Measured on Sr5Nb4O15 (P-3c1): volume 13.30 Å³/atom (293 K, diffraction)."], "structure": {"cell": {"a": 5.666, "c": 11.502}, "sites": [["Sr", "1a", 0, 0, 0], ["Sr", "2d", "1/3", "2/3", 0.2183], ["Sr", "2d", "1/3", "2/3", 0.5629], ["Nb", "2c", 0, 0, 0.321], ["Nb", "2d", "1/3", "2/3", 0.894], ["O", "3e", 0.5, 0, 0], ["O", "6i", 0.1656, 0.8344, 0.8062], ["O", "6i", 0.169, 0.831, 0.3917]], "relaxed_in": "r²SCAN", "before_relaxation": {"source": "a guess, made by putting other elements into another crystal's structure, and relaxing or resizing it with learned potentials", "space_group": "P-3m1", "cell": {"a": 5.665, "c": 11.51}, "sites": [["Sr", "1a", 0, 0, 0], ["Sr", "2d", "1/3", "2/3", 0.2185], ["Sr", "2d", "1/3", "2/3", 0.5631], ["Nb", "2c", 0, 0, 0.321], ["Nb", "2d", "1/3", "2/3", 0.8938], ["O", "3e", 0.5, 0, 0], ["O", "6i", 0.1656, 0.8344, 0.8063], ["O", "6i", 0.1691, 0.8309, 0.3918]]}}, "notes_on_the_results": {"notes": ["Through its 12 O, Sr1 shares faces with 6 Sr and 8 Nb, and corners with 12 Sr. Through its 12 O, Sr2 shares faces with 7 Sr and 7 Nb, and corners with 9 Sr. Through its 12 O, Sr3 shares faces with 7 Sr and 4 Nb, and corners with 9 Sr and 3 Nb. Through its 6 O, Nb1 shares faces with 7 Sr, and corners with 3 Sr and 3 Nb (Nb–O–Nb 170°). Through its 6 O, Nb2 shares faces with 8 Sr, and corners with 6 Nb (Nb–O–Nb 170 to 180°).", "The crystal lies 15 meV per atom above another structure of this formula, a measured one (COD 8101224) in space group P-3c1. That structure has a formation energy of −3.215 eV per atom and 13.3 Å³ per atom, and is listed with 48 atoms in its primitive cell. On its own mesh of k-points, that structure's gap is 3.4 eV in r²SCAN.", "The relaxed crystal is itself among the listed phases, one built by analogy with a form of Ba₅Nb₄O₁₅.", "No moments survive from a start with parallel spins.", "The band gap is indirect, from A to Γ. At their nearest, the two edges' k-points lie 0.27 Å⁻¹ apart. The least direct gap lies at A."]}, "run_times": {"relaxation_and_ground_state": ["The learned potential PET-MAD, first guess at the structure, which DFT may not use (24 atoms): 12 s on 4 vCPUs (Intel Xeon).", "r²SCAN single point (24 atoms, 36 k-points, spin-polarised): 11 s on 4 vCPUs (AMD EPYC).", "r²SCAN single point (24 atoms, 196 k-points): 7 s on 16 vCPUs (AMD EPYC).", "r²SCAN relaxation (24 atoms, 36 k-points, 7 steps): 8 s on 16 vCPUs (Intel Xeon).", "r²SCAN single point with band energies (24 atoms, 36 k-points, bands at 51 k-points): 9 s on 16 vCPUs (AMD EPYC).", "r²SCAN single point with band energies (24 atoms, 36 k-points, bands at 14 k-points): 11 s on 4 vCPUs (AMD EPYC).", "Together these used 8.7 vCPU-minutes."]}}